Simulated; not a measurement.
{"formula": "CsReF6", "space_group": "R-3", "property": "effective masses", "method": {"name": "r²SCAN without spin–orbit coupling or phonons, as the bare bands' conductivity masses, averaged over each edge's carriers at 300 K", "program": "The DFT code and BoltzTraP2 26.3.1", "known_error": "We have no test on magnets or on bands as narrow as its electrons' and holes', whose masses depend strongly on the functional, and whose real carriers often hop as small polarons."}, "notes": ["A carrier's mass is the harmonic mean over directions.", "The distance to the next band is the least at one k-point, among the states within 0.1 eV of the edge.", "The masses are averaged over magnetic domains.", "A density-of-states mass is that of one band with both spins which would hold as many carriers.", "Spin–orbit coupling on its heavy atoms can change the masses markedly.", "The moments are held in their order, which a real crystal may have lost at 300 K. Another order, even of nearly the same energy, can halve or double a heavy mass.", "Values are capped at 50 mₑ. A heavier mass is only rough, and the interpolation's noise can make it far too light.", "Coordinates of k are in the reciprocal axes of the conventional cell.", "The remaining notes are on the crystal's structure and ground state.", "The magnetic orders were compared without spin–orbit coupling, which is strong on Re, and can change which is lowest.", "r²SCAN can choose the wrong magnetic order, or give one to a crystal that really has none."], "caution": "Some of these results are doubtful; see the notes after them.", "structure": {"cell": {"a": 7.857, "c": 8.057}, "sites": [["Cs", "3a", 0, 0, 0], ["Re", "3b", 0, 0, 0.5], ["F", "18f", 0.0501, 0.2146, 0.639]], "relaxed_in": "r²SCAN", "starting_structure": "a measured one from the Crystallography Open Database"}, "values": {"electron_mass_mₑ": "over 50", "electron_masses_by_direction_mₑ": {"in the ab plane": "over 50", "along c": "over 50"}, "electron_density_of_states_mass_mₑ": 15, "effective_density_of_conduction_states_at_300_K_per_cm3": 1.5e+21, "conduction_bottom_at": "zone-boundary point k = (0.5, 0.5, 0)", "distance_to_the_next_conduction_band_of_its_spin_eV": 4.48, "distance_to_the_conduction_bottom_of_the_other_spin_eV": 0.81, "hole_mass_mₑ": 44, "hole_masses_by_direction_mₑ": {"in the ab plane": 44, "along c": 44}, "hole_density_of_states_mass_mₑ": 25, "effective_density_of_valence_states_at_300_K_per_cm3": 3.1e+21, "valence_top_at": "zone-boundary point k = (0, 1, 0.5)", "distance_to_the_next_valence_band_of_its_spin_eV": 0.0, "distance_to_the_valence_top_of_the_other_spin_eV": "over 3"}, "ground_state": {"method": "r²SCAN", "program": "dft", "energy_above_hull_meV_per_atom": 0, "magnetic_order": "ferromagnetic", "kind_of_order_is_decided_in_this_method": false}, "notes_on_the_results": {"notes": ["Electrons, whose edge lies at the zone-boundary point k = (0.5, 0.5, 0): 66 mₑ in the ab plane and 68 along c, with a harmonic mean of 66. Their density-of-states mass, that of one band with both spins which would hold as many carriers as all their valleys do, is 15.4 mₑ. At the edge's own wavevector, the next band of its spin lies 4.50 eV higher. Among the states within 0.1 eV of the edge, that vertical distance falls to about 4.48 eV. The other spin's edge lies about 0.81 eV higher.", "Holes, whose edge lies at the zone-boundary point k = (0, 1, 0.5): 44.0 mₑ in the ab plane and 43.5 along c, with a harmonic mean of 43.8. Their density-of-states mass, that of one band with both spins which would hold as many carriers as all their valleys do, is 24.8 mₑ. At the edge's own wavevector, the next band of its spin lies 0.06 eV lower. Among the states within 0.1 eV of the edge, that vertical distance falls to zero. The other spin's edge lies about 3.49 eV lower.", "The gap of these bands, 0.49 eV, is well under HSE06's, 1.99, so their edges may be other states than the real ones, or have other shapes.", "The remaining notes are on the crystal's structure and ground state.", "The magnetic order is undecided, since the lowest states are too close to rank with confidence.", "A distortion to a lower symmetry strains the crystal by up to 2.9% and shifts atoms by up to 0.09 Å, which is averaged out in the structure that is given.", "Without a U, the gap in r²SCAN of a compound with moments on an open d shell can be several times too narrow."]}, "run_times": {"this_property": ["r²SCAN single point with band energies, 4 runs (8 atoms, 320 k-points, spin-polarised): from 20 s (bands at 216 k-points) to 61 s (bands at 320 k-points) on 16 vCPUs, summing to 2.1 min.", "BoltzTraP2, band interpolation and Boltzmann transport (8 atoms, 3 bands, 373 irreducible k-points): 4 s on 4 vCPUs (AMD EPYC).", "Together these used 35 vCPU-minutes."]}}